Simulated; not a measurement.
{"formula": "Ag2CdCl4", "space_group": "I-42m", "property": "relaxed structure and formation energy", "method": {"name": "r²SCAN+rVV10", "program": "dft"}, "notes": ["A learned potential took the relaxation's first steps, and DFT finished it. No distortion of lower symmetry was looked for, except any that an order of spins or orbitals brings, so the crystal may be unstable against one.", "The hull is built from a list of measured and predicted phases of these elements, in the same method. Most of those were relaxed by a learned potential and then loosely by DFT, which in a few left the potential's cell as it was.", "In our tests the cohesive energies of 22 transition metals missed by 0.4 eV per atom on average, and a compound carries its elements' errors in proportion.", "The formation energy is relative to fcc Ag, hcp Cd and Cl₂ molecules.", "Our list of phases has no other structure of this formula, so none was compared.", "r²SCAN+rVV10 puts Cu's and Ag's filled d levels too high, so such a compound's gap is typically 1 to 2 eV too narrow, and can close."], "values": {"formation_energy_eV_per_atom": -0.896, "energy_above_hull_meV_per_atom": 101, "cohesive_energy_eV_per_atom": 2.74, "band_gap_eV": 2.15, "gap_is_direct": true, "least_direct_gap_eV": 2.15, "density_g_per_cm3": 4.27, "volume_Å3_per_atom": 26.14, "magnetic_order": "none", "dimensions_of_bonding": 3, "is_polar": false, "nearest_neighbours_Å": {"Cd–Cl": 2.48, "Ag–Cl": 2.58}, "neighbours": {"Ag": "4 Cl at 2.58 Å [AgCl₄ tetrahedron, angles 96 to 116°]", "Cd": "4 Cl at 2.48 Å [CdCl₄ tetrahedron]", "Cl": "1 Cd at 2.48 Å and 2 Ag at 2.58 Å"}, "shortest_distances_of_other_pairs_Å": {"Ag–Ag": 3.83}, "lowest_mixture_of_other_formulas": [{"formula": "AgCl", "space_group": "Fm-3m", "share_of_atoms": 0.571, "formation_energy_eV_per_atom": -0.673, "structure_is_from": "the Materials Project"}, {"formula": "CdCl2", "space_group": "R-3m", "share_of_atoms": 0.429, "formation_energy_eV_per_atom": -1.429, "structure_is_from": "the Materials Project"}], "energy_above_that_mixture_meV_per_atom": 101}, "structure": {"cell": {"a": 5.414, "c": 12.485}, "sites": [["Ag", "4d", 0, 0.5, 0.25], ["Cd", "2a", 0, 0, 0], ["Cl", "8i", 0.2675, 0.2675, 0.1124]], "relaxed_in": "r²SCAN+rVV10", "before_relaxation": {"source": "a calculated one, made by putting other elements into a structure from the Materials Project or the Crystallography Open Database and relaxing it with the learned potential PET-OMat", "space_group": "I-42m", "cell": {"a": 6.048, "c": 11.859}, "sites": [["Ag", "4d", 0, 0.5, 0.25], ["Cd", "2a", 0, 0, 0], ["Cl", "8i", 0.2396, 0.2396, 0.1231]]}}, "notes_on_the_results": {"notes": ["Through its 4 Cl, Ag shares corners with 4 Ag (Ag–Cl–Ag 96°) and 4 Cd. Through its 4 Cl, Cd shares corners with 8 Ag.", "No moments survive from a start with parallel spins.", "The band gap is direct, at Γ."], "on_the_method": {"known_error": "On compounds with a large volume per atom in our tests, it missed measured formation enthalpies by 0.06 eV per atom and volumes by 1.7% on average. Its competing phases and elements may have used any of our builds. Put on one zero, their energies agreed within 0.13 meV per atom in nine of ten, but about one magnetic run in fifty ended in another state."}}, "run_times": {"relaxation_and_ground_state": ["The learned potential PET-MAD, first guess at the structure, which DFT may not use (7 atoms): 12 s on 4 vCPUs (AMD EPYC).", "r²SCAN+rVV10 single point, 2 runs (7 atoms): 11 s (75 k-points, spin-polarised) and 12 s (200 k-points) on 4 vCPUs (Intel Xeon).", "r²SCAN+rVV10 relaxation, 2 runs (7 atoms, 75 k-points): 9 s (2 steps) and 23 s (8 steps) on 4 vCPUs (Intel Xeon).", "r²SCAN+rVV10 single point with band energies, 2 runs (7 atoms, 75 k-points): 8 s (bands at 3 k-points) and 13 s (bands at 38 k-points) on 4 vCPUs (Intel Xeon).", "Together these used 5.9 vCPU-minutes."]}}